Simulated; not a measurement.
{"formula": "AlSnIrO6", "space_group": "P-31c", "property": "orbital make-up of the electronic states", "method": {"name": "r²SCAN, with Löwdin's projections of the states", "program": "our DFT code", "known_error": "In our tests on 61 crystals, our DFT code and VASP agreed within 0.05 eV on a centre and 1 point on a share nine times in ten, but another choice of orbitals often changes a share by 10 to 60% of itself, and typically moves a centre by 0.1 eV, or by 0.3 for an early metal's d and 0.7 for a metal's p."}, "notes": ["Our DFT code projects the states on free atoms' orbitals, made orthogonal by Löwdin's method, and our own script averages over energy, so counts and shares are approximate.", "A shell's centre is the mean energy of the middle 80% of its filled states, over all its element's atoms, and its marks are the means around their 10% and 90% points. Its count includes its share of the bonds, so a formally empty shell has one too.", "What a shell has below the lowest energy that is counted, as in the 2s bands of N, O and F, is left out, so its count can be short.", "Energies are from the valence-band top, and states are counted down to −12 eV, or −17 for Sn 5s. A shell may have gaps between its marks, so its centre is a mean and needn't be a level. Weight in a distant band can pull a mark far out, and the centre too.", "The shares of the highest filled and the lowest empty state are means over any states that are degenerate with them. Those within 0.3 eV can differ, since a flatter band nearby can outweigh that state.", "The rest of the states lies in shells that aren't named, such as most elements' outer s, or in no orbital, as between the atoms. Most metals' empty p shells aren't projected on, so their neighbours' counts and shares take in part of that weight.", "These states are calculated without spin–orbit coupling, which would split Ir 5d and Sn 5p, and could mix or swap the make-up of the band edges.", "The remaining notes are on the crystal's structure and ground state.", "With spin–orbit coupling a gap in r²SCAN is usually too narrow, so it needn't be nearer the real one than the gap without.", "The magnetic orders were compared without spin–orbit coupling, which is strong on Ir, and can change which is lowest.", "r²SCAN can choose the wrong magnetic order, or give one to a crystal that really has none."], "caution": "The crystal's structure or ground state is in some doubt; see the notes after the results.", "structure": {"cell": {"a": 4.972, "c": 8.804}, "sites": [["Al", "2c", "1/3", "2/3", 0.25], ["Sn", "2b", 0, 0, 0], ["Ir", "2d", "2/3", "1/3", 0.25], ["O", "12i", 0.0107, 0.3532, 0.1328]], "relaxed_in": "r²SCAN", "starting_structure": "a calculated one from the Alexandria database"}, "values": {"filled_shells": {"Al 3p": {"electrons_per_atom": 0.6, "centre_eV": -5.42, "lower_mark_eV": -7.5, "upper_mark_eV": -2.6}, "Sn 5s": {"electrons_per_atom": 0.7, "centre_eV": -8.02, "lower_mark_eV": -9.1, "upper_mark_eV": -3.7}, "Sn 5p": {"electrons_per_atom": 0.9, "centre_eV": -5.72, "lower_mark_eV": -7.7, "upper_mark_eV": -2.7}, "Ir 5d": {"electrons_per_atom": 6.4, "centre_eV": -4.21, "lower_mark_eV": -7.6, "upper_mark_eV": -0.4}, "O 2p": {"electrons_per_atom": 5.0, "centre_eV": -4.18, "lower_mark_eV": -7.3, "upper_mark_eV": -1.6}}, "shares_within_0.3_eV_of_the_valence_band_top_percent": {"Ir 5d": 59, "O 2p": 34, "Sn 5p": 2, "Sn 5s": 1, "Al 3p": 1, "the rest": 3}, "shares_within_0.3_eV_of_the_conduction_band_bottom_percent": {"Ir 5d": 50, "O 2p": 47, "Sn 5s": 1, "Al 3p": 1, "the rest": 2}, "shares_of_the_highest_filled_state_percent": {"Ir 5d": 64, "O 2p": 30, "Sn 5p": 2, "Al 3p": 1, "the rest": 3}, "shares_of_the_lowest_empty_state_percent": {"Ir 5d": 53, "O 2p": 43, "Sn 5s": 1, "Al 3p": 1, "the rest": 2}}, "ground_state": {"method": "r²SCAN", "program": "our DFT code", "energy_above_hull_meV_per_atom": 84, "magnetic_order": "antiferromagnetic"}, "notes_on_the_results": {"notes": ["The remaining notes are on the crystal's structure and ground state.", "Without a U, the gap in r²SCAN of a compound with moments on an open d shell can be several times too narrow.", "By the formula's charges, its Ir has four 5d electrons, and in an octahedron spin–orbit coupling usually leaves such an ion with no moment (J = 0). So the real crystal may well have no moments on Ir, and no order of them. In our tests K₂OsBr₆ and Ba₂YIrO₆ kept their moments even with the coupling, though both are really non-magnetic (Warzanowski et al., doi:10.1103/PhysRevB.108.125120, 2023; and Hammerath et al., arXiv:1707.06027, 2017)."]}, "run_times": {"this_property": ["Our DFT code, r²SCAN single point with density of states (18 atoms, 196 k-points, 1,183-point k-mesh for the density of states, spin-polarised): 57 s on 16 vCPUs (AMD EPYC)."]}}